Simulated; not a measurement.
{"formula": "CsPbLaO3", "space_group": "P2_1/m", "property": "refractive index and optical absorption", "method": {"name": "r²SCAN+rVV10 by independent particles, moved to HSE06's gap, without excitons, local fields, phonons or spin–orbit coupling", "program": "dft", "known_error": "In our tests on 54 crystals with direct gaps over 1.2 eV, it missed the refractive index measured below the gap by 3% on average, while Abbe numbers were about a quarter too high, and absorption near the edge was often only half the measured."}, "notes": ["If p, d or f levels of Pb form a band edge, spin–orbit coupling mixes them, which can shrink the spread between polarisations. r²SCAN+rVV10 misplaces the f levels of La, so the transitions from or to them are unreliable.", "The onsets share the error of HSE06's gap. In our tests on 150 semiconductors to which it gave 1 to 4 eV, HSE06 missed the measured gap by 0.3 eV on average, and was up to about 1 eV too narrow in ionic ones.", "Coordinates of k are in the reciprocal axes of the conventional cell.", "The remaining notes are on the crystal's structure and ground state.", "The gap in r²SCAN+rVV10 is typically 20 to 30% too narrow, by our tests.", "With spin–orbit coupling a gap in r²SCAN+rVV10 is usually too narrow, so it needn't be nearer the real one than the gap without."], "caution": "Some of these results are doubtful; see the notes after them.", "values": {"refractive_index_at_long_wavelengths": 2.09, "electronic_permittivity": 4.35, "refractive_index_at_589_nm": 2.16, "refractive_index_at_589_nm_by_polarisation": {"at 12° from a": 2.08, "at 12° from c": 2.18, "along b": 2.2}, "birefringence_at_long_wavelengths": 0.108, "birefringence_at_589_nm": 0.12, "abbe_number": 21, "onset_of_direct_absorption_at_1_per_μm_eV": 3.87, "onset_above_band_gap_eV": 0.11, "onset_of_direct_absorption_at_10_per_μm_eV": 4.36, "direct_absorption_at_589_nm_per_μm": 0, "efficiency_of_an_ideal_solar_cell_0.5_μm_thick_by_direct_absorption_percent": 0.1}, "structure": {"cell": {"a": 7.471, "b": 3.722, "c": 9.018, "beta": 89.59}, "sites": [["Cs", "2e", 0.0848, 0.25, 0.1872], ["Pb", "2e", 0.7264, 0.25, 0.4786], ["La", "2e", 0.4242, 0.25, 0.8343], ["O", "2e", 0.1785, 0.25, 0.6631], ["O", "2e", 0.4885, 0.25, 0.3331], ["O", "2e", 0.6704, 0.25, 1.0123]], "relaxed_in": "r²SCAN+rVV10", "starting_structure": "a calculated one from the Alexandria database"}, "ground_state": {"method": "r²SCAN+rVV10", "program": "dft", "energy_above_hull_meV_per_atom": 63, "magnetic_order": "none"}, "notes_on_the_results": {"notes": ["Every transition is moved up by 0.70 eV, which makes the least direct gap 3.82 eV, as in HSE06. The band gap in HSE06 is 3.76 eV, and without phonons nothing is absorbed between the two.", "The transition across r²SCAN+rVV10's least direct gap, at the zone-boundary point k = (0, 0, 0.5), is allowed: its Kane energy 2|p|²/m is 1.23 eV, as a mean over polarisations.", "Some polarisation reaches 1 per μm at 3.82 eV, and at 4.29 eV all of them do, a spread of 0.46 eV. The first polarisation lies nearly perpendicular to the ab plane and the last at 25° from a, 70° apart.", "Up to 11 eV, the mean ε₂, smoothed by 0.1 eV, has a peak of 5.3 at 6.9 eV.", "Spin–orbit coupling, which is left out, narrows the least direct gap by 0.11 eV, and may move the onsets by as much.", "The remaining notes are on the crystal's structure and ground state.", "The crystal's relaxation moved far from the starting structure.", "The crystal's strongest bonds, judged by their lengths, formed layers before its relaxation, and now form a three-dimensional network."]}, "run_times": {"this_property": ["HSE06 single point with band energies (12 atoms, 30 k-points, bands at 8 k-points): 24 s on 16 vCPUs (Intel Xeon).", "r²SCAN+rVV10 single point with independent-particle optics (12 atoms, 72 k-points, 125 bands, k·p interpolation between the k-points): 88 s on 4 vCPUs (Intel Xeon).", "r²SCAN+rVV10 single point with independent-particle optics (12 atoms, 72 k-points, 1 k-point for the optics, 47 empty bands): 41 s on 4 vCPUs (Intel Xeon).", "Together these used 15 vCPU-minutes."]}}